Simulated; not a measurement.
{"formula": "LaSc(PO4)2", "space_group": "P-3m1", "property": "Bader charges", "method": {"name": "r²SCAN, with Bader's analysis of the density", "program": "our DFT code", "known_error": "In our tests on over 100 crystals, our DFT code's and VASP's mean charges of an element differed by 0.01 e in the median, and by about 0.3 e at most, in perchlorates, where our DFT code's match a calculation with all the electrons."}, "notes": ["A Bader charge is not an oxidation state: in a salt it's usually smaller, and in an alloy it also counts how the atoms share the space.", "Our own script averages the atoms' charges, and gives any maximum of the density on a bond between two like atoms of a non-metal or metalloid to those atoms.", "The remaining notes are on the crystal's structure and ground state.", "The gap in r²SCAN is typically 20 to 30% too narrow, by our tests."], "values": {"mean_charges_e": {"La": 2.31, "Sc": 2.22, "P": 3.9, "O": -1.54}, "mean_basin_volumes_Å3": {"La": 18.4, "Sc": 8.4, "P": 2.7, "O": 15.6}}, "structure": {"cell": {"a": 5.171, "c": 6.928}, "sites": [["La", "1a", 0, 0, 0], ["Sc", "1b", 0, 0, 0.5], ["P", "2d", "1/3", "2/3", 0.2259], ["O", "2d", "1/3", "2/3", 0.0059], ["O", "6i", 0.1715, 0.8285, 0.2994]], "relaxed_in": "r²SCAN", "starting_structure": "a calculated one from the Alexandria database"}, "ground_state": {"method": "r²SCAN", "program": "our DFT code", "energy_above_hull_meV_per_atom": 62, "magnetic_order": "none"}, "run_times": {"this_property": ["Our DFT code, r²SCAN single point with Bader charges (12 atoms, 288 k-points): 22 s on 4 vCPUs (AMD EPYC)."]}}